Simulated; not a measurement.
{"material": "amorphous SiO₂/largely crystalline HfO₂ with an oxide layer of 50% B and 50% In", "family": "dipole layers between amorphous silica and largely crystalline hafnia", "design": {"dopant": "B", "codopant": "In", "share": 50}, "added_cations_1e14_per_cm2": {"B": 3.63, "In": 3.63}, "method": "Learned potentials made this structure. NEP89 quenched the two films, and PET-MAD relaxed them, and then, with every mass set to 25 u, melted the middle of the stack at 5000 K, held it at 3200 K for 4.5 ps, cooled it to 1400 K in 9 ps and then to 100 K, and relaxed it. r²SCAN at 500 eV (PAW, Γ point, dipole correction) then relaxed it for up to 12 steps, towards 0.12 eV/Å. Atoms tagged 0 stayed where the potentials put them, and those tagged 2 moved as one body. The undoped stacks' and crystalline oxides' values were calculated beforehand in the DFT code, with the same PAW files. A threshold shift is the vacuum step of a blank, which is the same stack with a layer of HfO₂, less this stack's.", "check_against_measurements": "This method missed its check: for six elements, differences between mean shifts were 0.32 V off, where 0.25 was allowed and predicting no change gives 0.44. That supports a large change's direction, and not its size. The other quantities are unchecked. No measured shift was compared for B. No measured shift was compared for In.", "limits": "There is no silicon channel, gate metal or fixed charge, and the layer was put at the interface by hand. The potentials have no explicit long-range electrostatics. PET-MAD's energies favour large dipoles more than r²SCAN's do, so it probably exaggerates differences between layers. The slab's free faces can set its gap. The melt's height is fixed by an assumed volume for each oxide, which the added thickness mostly repeats.", "note": "This is one small glass. Its step scatters from glass to glass by 0.6 to 1.2 V, depending on the layer, so only the mean of many is a prediction. A state's shares are as the DFT code divides it among the atoms, and another division would give other shares.", "zero_of_the_shifts": "The blank only adds HfO₂ to HfO₂, which should shift nothing, yet its vacuum step lies 0.26 ± 0.05 V from that of the stack with no layer, for an unknown cause. So the zero of these shifts is unsure by about that much, and those from the blank were mostly more negative than the measured ones. This layer's mean shift is negative from the blank and positive from the stack with no layer, so the calculation doesn't show which way it moves a threshold.", "threshold_shift_of_all_cells_V": {"mean": -0.071, "standard_error": 0.074, "cells": 126, "mean_from_the_stack_with_no_layer": 0.189}, "r2SCAN": {"vacuum_step_hafnia_less_silica_eV": -3.212, "slab_gap_eV": 1.433, "highest_filled_state_shares": {"Si": 0.04, "O": 0.96, "Hf": 0.0, "In": 0.0, "B": 0.0}, "lowest_empty_state_shares": {"Si": 0.02, "O": 0.5, "Hf": 0.05, "In": 0.42, "B": 0.01}, "threshold_shift_V": 1.793, "largest_force_left_eV_per_angstrom": 0.077, "dopants": {"B": {"effective_coordination_number": 2.98, "oxygen_bond_angstrom": 1.374, "share_of_its_oxygens_on_Si": 0.75, "share_of_its_oxygens_on_Hf": 0.25}, "In": {"effective_coordination_number": 4.5, "oxygen_bond_angstrom": 2.123, "share_of_its_oxygens_on_Si": 0.17, "share_of_its_oxygens_on_Hf": 0.83}}, "Si_O_Si_bridges": 41, "oxygens_on_one_Si": 15, "O_O_bonds": 0}, "structure_from_the_learned_potentials": {"cell_angstrom": [10.5, 10.5, 29.0], "elements": "Si O O Si Si Si Si O O Si Si O Si O O O O O O Si O O Si O O O O Si O Si O Si O O O O O O Si O O O Si O Si O Si Si O Si O Si Si O O Si O O O O O O O Si O Si O O O O O O O O O Hf Hf Hf O O O Hf O Hf O Hf O Hf Hf Hf O O O Hf O O Hf Hf O O Hf Hf O O O Hf O O Hf O O Hf O O O O O Hf Hf O O Hf O O Hf O O Hf Hf O O O O O O O O O O O Hf O O O O O In O O B B B O In O O In In O O O O O B", "tags": "00011000001101010111011001100101111101110100111110001101111001001010101012121222221222212211211211212121112211121121212211221222211121121121112211111111111111111111", "positions_angstrom": [[0.76, 0.581, 5.957], [4.452, 4.374, 8.123], [8.65, 3.185, 6.846], [3.933, 4.468, 11.549], [10.126, 5.234, 10.273], [4.683, 7.5, 6.656], [5.706, 1.906, 6.049], [0.191, 9.733, 6.663], [2.17, 0.05, 5.304], [8.631, 1.666, 6.257], [8.265, 7.219, 11.599], [4.609, 8.854, 11.259], [9.533, 9.768, 7.806], [0.853, 5.037, 13.79], [4.379, 6.017, 6.043], [1.088, 5.862, 10.003], [1.183, 1.844, 6.882], [1.133, 1.48, 10.266], [2.536, 1.806, 16.381], [9.424, 1.408, 14.307], [5.341, 3.475, 5.784], [5.254, 9.735, 9.193], [10.211, 4.106, 13.2], [3.704, 10.429, 7.559], [3.813, 7.754, 8.012], [0.627, 8.626, 14.245], [9.15, 6.522, 10.467], [9.352, 4.511, 7.449], [2.787, 3.875, 6.146], [2.071, 6.833, 10.878], [4.206, 8.718, 5.666], [3.123, 3.346, 16.524], [10.24, 9.923, 9.266], [10.374, 2.524, 13.576], [3.944, 3.372, 17.943], [7.171, 8.145, 10.912], [7.197, 1.58, 5.506], [6.54, 8.35, 16.177], [5.34, 5.428, 9.24], [9.21, 8.135, 12.572], [8.646, 0.603, 7.499], [5.216, 4.426, 10.549], [1.56, 3.396, 7.093], [2.054, 3.38, 8.638], [4.207, 8.303, 9.614], [3.123, 5.857, 11.627], [0.274, 8.574, 12.626], [2.449, 2.397, 9.881], [2.587, 8.123, 10.088], [7.62, 7.162, 7.805], [9.89, 1.242, 5.263], [4.726, 0.668, 8.589], [6.106, 9.097, 11.728], [2.851, 3.31, 11.172], [8.622, 8.436, 7.802], [0.002, 0.359, 10.564], [6.826, 6.05, 8.878], [3.784, 1.513, 9.608], [6.839, 0.069, 11.656], [9.582, 4.357, 9.046], [0.354, 4.46, 6.814], [0.504, 9.959, 11.845], [4.675, 0.869, 5.329], [4.265, 4.461, 6.498], [9.015, 0.904, 10.998], [3.661, 10.243, 5.934], [4.767, 6.772, 9.915], [8.454, 5.859, 7.221], [1.191, 7.379, 12.138], [5.608, 1.663, 7.666], [10.057, 4.312, 11.612], [6.298, 7.531, 6.918], [9.417, 3.66, 17.697], [6.474, 1.565, 23.734], [4.798, 8.504, 20.078], [5.036, 1.564, 22.209], [6.02, 3.353, 19.053], [10.292, 5.059, 22.204], [6.149, 10.312, 21.922], [8.919, 5.058, 23.673], [3.623, 6.819, 21.729], [10.286, 1.563, 22.206], [8.678, 4.454, 13.885], [5.034, 8.565, 22.214], [3.621, 10.317, 21.726], [7.622, 10.312, 23.306], [8.881, 3.303, 21.721], [0.511, 5.145, 17.952], [7.624, 6.811, 23.307], [7.625, 3.308, 23.304], [7.114, 5.863, 14.909], [9.989, 5.098, 20.031], [3.663, 8.569, 23.686], [8.212, 3.963, 16.112], [6.616, 3.638, 17.192], [8.874, 6.813, 21.722], [3.359, 10.021, 19.543], [8.656, 10.422, 19.658], [1.222, 8.564, 23.734], [4.726, 4.885, 20.039], [2.372, 6.813, 23.311], [9.122, 3.216, 19.632], [6.158, 3.312, 21.913], [7.583, 1.853, 19.343], [9.866, 8.663, 16.225], [2.964, 3.262, 19.738], [0.908, 3.311, 21.913], [6.48, 5.059, 23.734], [5.289, 7.674, 14.754], [1.054, 3.229, 18.772], [7.468, 8.818, 19.401], [2.374, 3.311, 23.308], [7.175, 6.66, 18.055], [8.596, 2.162, 15.455], [0.901, 6.813, 21.92], [9.88, 10.393, 18.081], [0.899, 10.314, 21.92], [8.361, 6.512, 19.673], [2.37, 10.314, 23.31], [8.915, 8.563, 23.677], [9.767, 6.88, 18.323], [5.891, 8.335, 18.168], [3.665, 1.564, 23.683], [3.63, 3.31, 21.725], [3.528, 6.667, 19.568], [6.15, 6.814, 21.923], [1.228, 5.061, 23.734], [10.286, 8.564, 22.206], [5.041, 5.061, 22.21], [2.386, 1.276, 19.653], [4.679, 10.074, 17.96], [4.433, 7.034, 17.883], [8.871, 10.314, 21.72], [2.211, 8.32, 19.539], [4.84, 1.961, 20.031], [6.475, 8.562, 23.737], [7.504, 4.611, 19.747], [4.084, 3.694, 15.273], [1.222, 1.567, 23.735], [1.434, 6.956, 17.099], [0.518, 8.542, 18.252], [2.152, 5.267, 19.346], [3.668, 5.062, 23.679], [8.915, 1.558, 23.679], [4.519, 4.266, 13.067], [6.14, 8.537, 13.284], [3.437, 10.433, 16.294], [1.951, 9.99, 17.686], [10.057, 1.489, 20.143], [7.774, 5.511, 13.743], [8.085, 0.546, 11.952], [4.147, 4.665, 14.301], [10.308, 0.215, 15.011], [1.683, 6.189, 15.207], [10.05, 8.766, 20.076], [3.855, 6.009, 14.624], [0.898, 1.313, 18.087], [8.378, 7.175, 16.362], [7.57, 6.104, 12.56], [9.641, 5.534, 16.145], [1.878, 4.398, 16.499], [8.406, 0.696, 13.282], [3.875, 8.936, 15.09], [10.383, 9.355, 15.172]]}, "structure_after_r2SCAN": {"cell_angstrom": [10.5, 10.5, 29.0], "elements": "Si O O Si Si Si Si O O Si Si O Si O O O O O O Si O O Si O O O O Si O Si O Si O O O O O O Si O O O Si O Si O Si Si O Si O Si Si O O Si O O O O O O O Si O Si O O O O O O O O O Hf Hf Hf O O O Hf O Hf O Hf O Hf Hf Hf O O O Hf O O Hf Hf O O Hf Hf O O O Hf O O Hf O O Hf O O O O O Hf Hf O O Hf O O Hf O O Hf Hf O O O O O O O O O O O Hf O O O O O In O O B B B O In O O In In O O O O O B", "tags": "00011000001101010111011001100101111101110100111110001101111001001010101012121222221222212211211211212121112211121121212211221222211121121121112211111111111111111111", "positions_angstrom": [[0.76, 0.581, 5.957], [4.452, 4.374, 8.123], [8.65, 3.185, 6.846], [3.911, 4.493, 11.52], [10.108, 5.285, 10.239], [4.683, 7.5, 6.656], [5.706, 1.906, 6.049], [0.191, 9.733, 6.663], [2.17, 0.05, 5.304], [8.631, 1.666, 6.257], [8.24, 7.274, 11.552], [4.599, 8.876, 11.265], [9.533, 9.768, 7.806], [0.795, 5.129, 13.816], [4.379, 6.017, 6.043], [1.058, 5.93, 9.961], [1.183, 1.844, 6.882], [1.128, 1.499, 10.269], [2.41, 1.996, 16.35], [9.387, 1.524, 14.279], [5.341, 3.475, 5.784], [5.258, 9.736, 9.196], [10.183, 4.198, 13.178], [3.704, 10.429, 7.559], [3.813, 7.754, 8.012], [0.572, 8.673, 14.236], [9.126, 6.571, 10.426], [9.352, 4.511, 7.449], [2.787, 3.875, 6.146], [2.052, 6.875, 10.844], [4.206, 8.718, 5.666], [3.012, 3.529, 16.484], [10.222, 9.934, 9.275], [10.352, 2.621, 13.557], [3.833, 3.555, 17.908], [7.184, 8.245, 10.874], [7.197, 1.58, 5.506], [6.407, 8.475, 16.108], [5.335, 5.436, 9.232], [9.197, 8.14, 12.564], [8.646, 0.603, 7.499], [5.204, 4.44, 10.545], [1.56, 3.396, 7.093], [2.054, 3.38, 8.638], [4.209, 8.316, 9.601], [3.082, 5.872, 11.578], [0.253, 8.604, 12.596], [2.45, 2.4, 9.876], [2.587, 8.165, 10.075], [7.62, 7.162, 7.805], [9.89, 1.242, 5.263], [4.726, 0.668, 8.589], [6.101, 9.19, 11.674], [2.848, 3.313, 11.172], [8.622, 8.436, 7.802], [-0.017, 0.395, 10.551], [6.826, 6.052, 8.882], [3.782, 1.508, 9.612], [6.812, 0.17, 11.618], [9.582, 4.357, 9.046], [0.354, 4.46, 6.814], [0.472, 9.996, 11.842], [4.675, 0.869, 5.329], [4.265, 4.461, 6.498], [9.015, 0.966, 10.999], [3.661, 10.243, 5.934], [4.779, 6.79, 9.919], [8.454, 5.859, 7.221], [1.199, 7.423, 12.135], [5.608, 1.663, 7.666], [10.055, 4.393, 11.596], [6.298, 7.531, 6.918], [9.321, 3.833, 17.659], [6.315, 1.754, 23.689], [4.666, 8.697, 20.029], [4.877, 1.752, 22.163], [5.891, 3.536, 18.983], [10.133, 5.248, 22.159], [5.989, 10.501, 21.876], [8.76, 5.247, 23.627], [3.464, 7.008, 21.684], [10.127, 1.752, 22.16], [8.637, 4.541, 13.844], [4.875, 8.754, 22.169], [3.462, 10.506, 21.681], [7.462, 10.501, 23.261], [8.722, 3.492, 21.676], [0.408, 5.318, 17.897], [7.465, 7.0, 23.261], [7.466, 3.497, 23.259], [7.053, 5.938, 14.846], [9.851, 5.27, 20.0], [3.504, 8.758, 23.641], [8.138, 4.094, 16.052], [6.534, 3.784, 17.132], [8.715, 7.002, 21.676], [3.256, 10.217, 19.462], [8.532, 10.607, 19.6], [1.063, 8.753, 23.688], [4.583, 5.073, 20.006], [2.212, 7.002, 23.266], [8.974, 3.401, 19.583], [5.998, 3.501, 21.868], [7.444, 2.035, 19.289], [9.737, 8.822, 16.172], [2.831, 3.444, 19.689], [0.749, 3.5, 21.868], [6.321, 5.248, 23.689], [5.182, 7.833, 14.65], [0.946, 3.406, 18.732], [7.327, 9.019, 19.339], [2.214, 3.5, 23.262], [7.094, 6.852, 18.001], [8.606, 2.279, 15.468], [0.742, 7.002, 21.875], [9.774, 10.574, 18.037], [0.74, 10.503, 21.875], [8.257, 6.703, 19.616], [2.21, 10.503, 23.265], [8.756, 8.752, 23.631], [9.69, 7.049, 18.3], [5.773, 8.508, 18.094], [3.505, 1.753, 23.637], [3.471, 3.499, 21.68], [3.396, 6.854, 19.525], [5.99, 7.003, 21.878], [1.069, 5.25, 23.688], [10.126, 8.753, 22.161], [4.882, 5.25, 22.164], [2.259, 1.452, 19.577], [4.558, 10.234, 17.862], [4.346, 7.175, 17.865], [8.712, 10.503, 21.674], [2.09, 8.524, 19.481], [4.703, 2.14, 19.991], [6.316, 8.751, 23.691], [7.361, 4.797, 19.69], [3.991, 3.862, 15.258], [1.063, 1.756, 23.69], [1.34, 7.142, 17.05], [0.411, 8.72, 18.197], [2.021, 5.461, 19.314], [3.509, 5.251, 23.633], [8.756, 1.747, 23.634], [4.48, 4.355, 13.055], [6.165, 8.659, 13.251], [3.311, 10.61, 16.185], [1.843, 10.163, 17.599], [9.911, 1.678, 20.102], [7.722, 5.588, 13.684], [8.053, 0.654, 11.93], [4.073, 4.803, 14.259], [10.291, 0.31, 14.923], [1.608, 6.4, 15.14], [9.904, 8.948, 20.028], [3.783, 6.154, 14.55], [0.787, 1.504, 17.983], [8.254, 7.323, 16.268], [7.511, 6.164, 12.497], [9.532, 5.698, 16.114], [1.786, 4.598, 16.47], [8.328, 0.852, 13.27], [3.767, 9.08, 15.016], [10.313, 9.456, 15.116]]}, "run_times": ["melt and quench of 2 cells with the learned potential PET-MAD, 64 runs (164 atoms): 2,041 to 6,182 s each on 4 vCPUs (AMD EPYC, Intel Xeon).", "r²SCAN relaxation, 128 runs (164 atoms): 115 to 1,090 s each on 16 vCPUs (AMD EPYC, Intel Xeon).", "HSE06 single point, 4 runs (164 atoms): 442 to 849 s each on 16 vCPUs (AMD EPYC, Intel Xeon)."]}